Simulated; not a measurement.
{"formula": "CaLa6Mg2", "space_group": "C2/m", "property": "Bader charges", "method": {"name": "r²SCAN, with Bader's analysis of the density", "program": "our DFT code", "known_error": "In our tests on over 100 crystals, our DFT code's and VASP's mean charges of an element differed by 0.01 e in the median, and by about 0.3 e at most, in perchlorates, where our DFT code's match a calculation with all the electrons."}, "notes": ["Sites are numbered by element in the order of the structure's list, and are given only where an element's atoms differ by 0.05 e or more.", "A Bader charge is not an oxidation state: in a salt it's usually smaller, and in an alloy it also counts how the atoms share the space.", "Our own script averages the atoms' charges, and gives any maximum of the density on a bond between two like atoms of a non-metal or metalloid to those atoms.", "Electrons between the atoms, as in an electride, count as an atom's unless the density has a maximum there."], "caution": "The crystal's structure or ground state is in some doubt; see the notes after the results.", "structure": {"cell": {"a": 13.523, "b": 3.943, "c": 12.689, "beta": 108.97}, "sites": [["Ca", "2a", 0, 0, 0], ["La", "4i", 0.0191, 0, 0.3392], ["La", "4i", 0.3097, 0, 0.4114], ["La", "4i", 0.3136, 0, 0.1256], ["Mg", "4i", 0.3555, 0, 0.7955]], "relaxed_in": "r²SCAN", "starting_structure": "a calculated one from the Alexandria database"}, "values": {"mean_charges_e": {"Ca": 1.15, "La": 0.12, "Mg": -0.92}, "charges_of_unlike_sites_e": {"La1": 0.16, "La2": 0.16, "La3": 0.03}, "mean_basin_volumes_Å3": {"Ca": 19.0, "La": 38.4, "Mg": 35.2}}, "ground_state": {"method": "r²SCAN", "program": "our DFT code", "energy_above_hull_meV_per_atom": 22, "magnetic_order": "ferrimagnetic"}, "notes_on_the_results": {"notes": ["The remaining notes are on the crystal's structure and ground state.", "DFT often gives a metal weak moments that the real one lacks, so this one's may not be real."]}, "run_times": {"this_property": ["Our DFT code, r²SCAN single point with Bader charges, 2 runs (9 atoms, 320 k-points, spin-polarised): 3.4 to 9.4 min each on 16 vCPUs (AMD EPYC)."]}}